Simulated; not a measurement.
{"formula": "MnPtCu4", "space_group": "C2/m", "property": "relaxed structure and formation energy", "method": {"name": "r²SCAN", "program": "dft", "known_error": "On magnetic metals in our tests, it missed measured formation enthalpies by 0.08 eV per atom and volumes by 2% on average. Its competing phases and elements may have used any of our builds. Put on one zero, their energies agreed within 0.13 meV per atom in nine of ten, but about one magnetic run in fifty ended in another state."}, "notes": ["A learned potential took the relaxation's first steps, and DFT finished it. No distortion of lower symmetry was looked for, except any that an order of spins or orbitals brings, so the crystal may be unstable against one.", "The values with spin–orbit coupling rest on a further run, with no atom moved and the spins started along c. All the others leave it out.", "The hull is built from a list of measured and predicted phases of these elements, in the same method. Most of those were relaxed by a learned potential and then loosely by DFT, which in a few left the potential's cell as it was.", "In our tests the cohesive energies of 22 transition metals missed by 0.4 eV per atom on average, and a compound carries its elements' errors in proportion.", "The states at the Fermi level are averaged over about 0.1 eV.", "A label such as Cu1 counts that element's sites, in the structure's order.", "The formation energy is relative to antiferromagnetic δ-Mn (lower in r²SCAN than its usual form), fcc Pt and fcc Cu.", "Our list of phases has no other structure of this formula, so none was compared.", "r²SCAN can give a metal moments that are too large, or that the real one lacks, and can choose the wrong order."], "caution": "Some of these results are doubtful; see the notes after them.", "structure": {"cell": {"a": 8.329, "b": 3.696, "c": 5.228, "beta": 108.52}, "sites": [["Mn", "2a", 0, 0, 0], ["Pt", "2c", 0, 0, 0.5], ["Cu", "4i", 0.3303, 0, 0.1645], ["Cu", "4i", 0.3304, 0, 0.6681]], "relaxed_in": "r²SCAN", "before_relaxation": {"source": "a calculated one from the Alexandria database", "space_group": "C2/m", "cell": {"a": 8.423, "b": 3.736, "c": 5.272, "beta": 109.41}, "sites": [["Mn", "2a", 0, 0, 0], ["Pt", "2c", 0, 0, 0.5], ["Cu", "4i", 0.3306, 0, 0.163], ["Cu", "4i", 0.3328, 0, 0.669]]}}, "values": {"formation_energy_eV_per_atom": -0.158, "energy_above_hull_meV_per_atom": 95, "cohesive_energy_eV_per_atom": 4.24, "band_gap_eV": 0.0, "states_at_fermi_level_per_eV_per_atom": 0.34, "unenhanced_sommerfeld_coefficient_mJ_per_K2_per_mol_of_atoms": 0.8, "density_g_per_cm3": 10.97, "volume_Å3_per_atom": 12.72, "magnetic_order": "antiferromagnetic", "kind_of_order_is_decided_in_this_method": false, "net_moment_μB_per_formula_unit": 0.0, "formation_energy_with_spin_orbit_eV_per_atom": -0.151, "band_gap_with_spin_orbit_eV": 0.0, "states_at_fermi_level_with_spin_orbit_per_eV_per_atom": 0.35, "dimensions_of_bonding": 3, "is_polar": false, "nearest_neighbours_Å": {"Cu–Cu": 2.59, "Mn–Cu": 2.61, "Pt–Cu": 2.61}, "neighbours": {"Mn": "10 Cu (2 at 2.61, 4 at 2.62 and 4 at 2.63 Å) and 2 Pt at 2.61 Å [cuboctahedron]", "Pt": "10 Cu (2 at 2.61, 4 at 2.63 and 4 at 2.64 Å) and 2 Mn at 2.61 Å [cuboctahedron]", "Cu1": "7 Cu at 2.59 to 2.68 Å, 3 Mn (1 at 2.61 and 2 at 2.63 Å) and 2 Pt at 2.63 Å [cuboctahedron]", "Cu2": "7 Cu at 2.59 to 2.68 Å, 3 Pt (1 at 2.61 and 2 at 2.64 Å) and 2 Mn at 2.62 Å [cuboctahedron]"}, "shortest_distances_of_other_pairs_Å": {"Mn–Mn": 3.7, "Pt–Pt": 3.7}, "lowest_mixture_of_other_formulas": [{"formula": "Cu", "share_of_atoms": 0.667}, {"formula": "MnPt", "space_group": "P4/mmm", "share_of_atoms": 0.333, "formation_energy_eV_per_atom": -0.76, "structure_is_from": "the Materials Project"}], "energy_above_that_mixture_meV_per_atom": 95}, "notes_on_the_results": {"notes": ["The magnetic order is undecided, since the lowest states are too close to rank with confidence."]}, "run_times": {"relaxation_and_ground_state": ["The learned potential PET-OMat, first guess at the structure, which DFT may not use (6 atoms): 8 s on 4 vCPUs (AMD EPYC).", "r²SCAN single point, 3 runs (6 atoms, spin-polarised): from 11 s (135 k-points) to 21 s (576 k-points, light settings) on 4 vCPUs (AMD EPYC), summing to 51 s.", "r²SCAN single point, 11 runs (spin-polarised): from 10 s (6 atoms, 800 k-points, light settings) to 62 s (24 atoms, 168 k-points, light settings) on 16 vCPUs (AMD EPYC), summing to 4.8 min.", "r²SCAN relaxation, 2 runs (spin-polarised): 14 s (6 atoms, 480 k-points, 6 steps) and 43 s (12 atoms, 735 k-points, 4 steps) on 16 vCPUs (AMD EPYC).", "r²SCAN single point with band energies, 2 runs (12 atoms, 735 k-points, spin-polarised): 52 s (bands at 225 k-points) and 61 s (bands at 226 k-points) on 16 vCPUs (AMD EPYC).", "r²SCAN single point with density of states (12 atoms, 144 k-points, 1,152-point k-mesh for the density of states, spin-polarised): 26 s on 16 vCPUs (AMD EPYC).", "r²SCAN+SOC single point with density of states (12 atoms, 144 k-points, 1,152-point k-mesh for the density of states): 78 s on 16 vCPUs (AMD EPYC).", "Together these used 2.6 vCPU-hours."]}}